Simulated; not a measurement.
{"formula": "Sr2Ir4GaSn3", "space_group": "P-4m2", "property": "Mössbauer parameters", "of": {"nucleus": "119Sn"}, "method": {"name": "r²SCAN", "program": "dft", "known_error": "In our tests its isomer shifts missed 27 measured ones by 0.12 mm/s on average, and its splittings were typically a quarter off, and too large for tin(II)."}, "notes": ["The parameters are for atoms at rest. Velocities are for the γ ray of 23.87 keV. The splitting has the sign of eQVzz, for the excited level's tabulated quadrupole moment Q of −132 mb (Stone, IAEA, INDC(NDS)-0833, 2021). A site's number counts its element's sites in the structure's order.", "The isomer shift is against CaSnO₃ or SnO₂, from the density at the nucleus by a straight line that is fitted to the measured shifts of 27 sites. How well it ranks similar crystals hasn't been tested.", "Spin–orbit coupling is left out, which can move the gradients at and beside Ir and Sn. In our tests it moved some heavy elements' by next to nothing, and Bi's in Bi₂Se₃ by over half."], "structure": {"cell": {"a": 4.44, "c": 10.897}, "sites": [["Sr", "2g", 0, 0.5, 0.2501], ["Ir", "1a", 0, 0, 0], ["Ir", "1b", 0.5, 0.5, 0], ["Ir", "2g", 0, 0.5, 0.6262], ["Ga", "1c", 0.5, 0.5, 0.5], ["Sn", "1d", 0, 0, 0.5], ["Sn", "2g", 0, 0.5, 0.8698]], "relaxed_in": "r²SCAN", "starting_structure": "a calculated one from the Alexandria database"}, "values": {"sites": {"Sn1": {"isomer_shift_mm_per_s": 1.63, "quadrupole_splitting_mm_per_s": 0.53, "Vzz_1e21_V_per_m2": -6.37, "asymmetry": 0, "Vzz_axis": "along c"}, "Sn2": {"isomer_shift_mm_per_s": 1.53, "quadrupole_splitting_mm_per_s": 0.51, "Vzz_1e21_V_per_m2": -6.17, "asymmetry": 0.01, "Vzz_axis": "along c (towards a neighbouring Ir)"}}, "mean_isomer_shift_mm_per_s": 1.56}, "ground_state": {"method": "r²SCAN", "program": "dft", "energy_above_hull_meV_per_atom": 23, "magnetic_order": "none"}, "notes_on_the_results": {"notes": ["By Löwdin's projections, Sn1's valence shell holds 1.27 s and 2.55 p electrons, of which the p orbital along the axis of Vzz holds 0.94 electrons, and the two across it 0.80 each on average; Sn2's valence shell holds 1.30 s and 2.80 p electrons, of which the p orbital along the axis of Vzz holds 0.96 electrons, and the two across it 0.92 each on average. These counts move charge from anions to cations, so they compare only between sites with like neighbours, and to about 0.03 electron. In our tests an imbalance of under 0.2 electron followed the gradient poorly. In a few test crystals an s electron was worth about +3.6 mm/s of shift, and a p electron −0.4."]}, "run_times": {"this_property": ["r²SCAN single point with electric field gradients (10 atoms, 1,960 k-points): 31 s on 16 vCPUs (AMD EPYC).", "r²SCAN single point with electric field gradients (10 atoms, 800 k-points): 60 s on 4 vCPUs (AMD EPYC).", "r²SCAN single point (10 atoms, 384 k-points): 50 s on 4 vCPUs (AMD EPYC).", "Together these used 16 vCPU-minutes."]}}